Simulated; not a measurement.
{"series": "Reduction of M(V) with 2 × fluoride, at a net charge of −1, to M(IV), with no proton", "what_changes": "the element M", "about": "These values are gathered from the members' own records, and the series may have further members that aren't given here. A pair of members is compared in the methods that have both. The methods disagree on it if two put it in opposite orders, each by more than any stated margin, and it's otherwise too close to tell if one is within that margin. Signs are counted likewise. A percentage is null where the mean size is within the margin. Agreement between methods doesn't show that they're right.", "quantities": [{"quantity": "standard potential against the hydrogen electrode, in V, with 12 outer waters", "methods_and_checks": ["Single points in def2-TZVPD and SMD water, with any CCSD(T) in a local approximation (DLPNO) and near its basis limit, on B3LYP-D4's structures and vibrations of the lowest forms that a learned potential proposed, at 25 °C. Any CCSD(T) has ωB97M-V's outer waters. All methods share their arrangements, which scatter by about 6 kJ/mol a solute, so small differences between members may be chance. Against 76 potentials that were measured, or follow from measured constants, ωB97M-V's values with 12 outer waters were 0.20 V off on average (34% of their mean size), with a mean error of +0.12. The other methods' average misses were: PBE0-D3(BJ) 0.19, r²SCAN-D4 0.31, CCSD(T) 0.08 (on 12). Between like-charged cases that differ only in the ion or the ligand, the 104 changes were off by 35% of their measured mean size, and 96% of the 83 of 0.2 V or more had the right sign. Within one oxidation state, the 46 changes were off by 14% of their measured mean size, and 100% of the 35 of 0.2 V or more had the right sign. The check of ωB97M-V, whose marks were 0.3 V, 50% and 85%, was passed."], "members": [{"member": "V", "note": "[VO₂F₂]⁻ + H₂O + e⁻ ⇌ [VOF₂(OH)₂]²⁻.", "ωB97M-V": 0.59, "PBE0-D3(BJ)": 0.41, "r²SCAN-D4": -0.02}, {"member": "Mo", "note": "[MoOF₂(OH)₂]⁻ + H₂O + e⁻ ⇌ [MoF₂(OH)₄]²⁻.", "ωB97M-V": -0.65, "PBE0-D3(BJ)": -0.76, "r²SCAN-D4": -0.91}, {"member": "W", "note": "[WOF₂(OH)₂]⁻ + H₂O + e⁻ ⇌ [WF₂(OH)₄]²⁻.", "ωB97M-V": -1.13, "PBE0-D3(BJ)": -1.25, "r²SCAN-D4": -1.38}], "agreement": {"margin": 0.05, "all methods": {"on_each_member's_sign": {"agree": 2, "disagree": 0, "too_close_to_tell": 1}, "on_each_pair's_order": {"agree": 3, "disagree": 0}}, "PBE0-D3(BJ) against ωB97M-V": {"on_each_member's_sign": {"agree": 3, "disagree": 0}, "on_each_pair's_order": {"agree": 3, "disagree": 0}, "mean_difference": -0.137, "mean_absolute_difference_as_percent_of_the_mean_size": 17.3, "mean_absolute_difference_in_changes_between_members_as_percent_of_their_mean_size": 4.1}, "r²SCAN-D4 against ωB97M-V": {"on_each_member's_sign": {"agree": 2, "disagree": 0, "too_close_to_tell": 1}, "on_each_pair's_order": {"agree": 3, "disagree": 0}, "mean_difference": -0.373, "mean_absolute_difference_as_percent_of_the_mean_size": 47.3, "mean_absolute_difference_in_changes_between_members_as_percent_of_their_mean_size": 20.9}}}, {"quantity": "standard potential against the hydrogen electrode, in V, with no outer waters", "methods_and_checks": ["Single points in def2-TZVPD and SMD water, with any CCSD(T) in a local approximation (DLPNO) and near its basis limit, on B3LYP-D4's structures and vibrations of the lowest forms that a learned potential proposed, at 25 °C. Each species' form was chosen by ωB97M-V, allowing for outer waters, and so needn't be its lowest without them, or in another method. Against 76 potentials that were measured, or follow from measured constants, ωB97M-V's values with no outer waters were 0.47 V off on average (83% of their mean size), with a mean error of +0.43. The other methods' average misses were: PBE0-D3(BJ) 0.36, r²SCAN-D4 0.27, LC-ωPBE-D3(BJ) 0.44, CCSD(T) 0.29 (on 12). Between like-charged cases that differ only in the ion or the ligand, the 104 changes were off by 29% of their measured mean size, and 99% of the 83 of 0.2 V or more had the right sign. Within one oxidation state, the 46 changes were off by 18% of their measured mean size, and 100% of the 35 of 0.2 V or more had the right sign. The check of ωB97M-V, whose marks were 0.3 V, 50% and 85%, was missed."], "members": [{"member": "V", "note": "[VO₂F₂]⁻ + H₂O + e⁻ ⇌ [VOF₂(OH)₂]²⁻.", "ωB97M-V": 0.02, "PBE0-D3(BJ)": -0.34, "r²SCAN-D4": -0.73, "LC-ωPBE-D3(BJ)": -0.22}, {"member": "Mo", "note": "[MoOF₂(OH)₂]⁻ + H₂O + e⁻ ⇌ [MoF₂(OH)₄]²⁻.", "ωB97M-V": -1.09, "PBE0-D3(BJ)": -1.43, "r²SCAN-D4": -1.57, "LC-ωPBE-D3(BJ)": -1.23}, {"member": "W", "note": "[WOF₂(OH)₂]⁻ + H₂O + e⁻ ⇌ [WF₂(OH)₄]²⁻.", "ωB97M-V": -1.56, "PBE0-D3(BJ)": -1.87, "r²SCAN-D4": -1.97, "LC-ωPBE-D3(BJ)": -1.68}], "agreement": {"margin": 0.05, "all methods": {"on_each_member's_sign": {"agree": 2, "disagree": 0, "too_close_to_tell": 1}, "on_each_pair's_order": {"agree": 3, "disagree": 0}}, "PBE0-D3(BJ) against ωB97M-V": {"on_each_member's_sign": {"agree": 2, "disagree": 0, "too_close_to_tell": 1}, "on_each_pair's_order": {"agree": 3, "disagree": 0}, "mean_difference": -0.337, "mean_absolute_difference_as_percent_of_the_mean_size": 37.8, "mean_absolute_difference_in_changes_between_members_as_percent_of_their_mean_size": 3.2}, "r²SCAN-D4 against ωB97M-V": {"on_each_member's_sign": {"agree": 2, "disagree": 0, "too_close_to_tell": 1}, "on_each_pair's_order": {"agree": 3, "disagree": 0}, "mean_difference": -0.547, "mean_absolute_difference_as_percent_of_the_mean_size": 61.4, "mean_absolute_difference_in_changes_between_members_as_percent_of_their_mean_size": 21.5}, "LC-ωPBE-D3(BJ) against ωB97M-V": {"on_each_member's_sign": {"agree": 2, "disagree": 0, "too_close_to_tell": 1}, "on_each_pair's_order": {"agree": 3, "disagree": 0}, "mean_difference": -0.167, "mean_absolute_difference_as_percent_of_the_mean_size": 18.7, "mean_absolute_difference_in_changes_between_members_as_percent_of_their_mean_size": 7.6}}}]}